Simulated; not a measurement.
{"formula": "HfNiAl2", "space_group": "Cmcm", "property": "plasma frequency and Fermi velocity", "method": {"name": "r²SCAN", "program": "The DFT code and BoltzTraP2 26.3.1", "known_error": "In our tests on 28 metals, its plasma frequencies missed the measured ones by 13% in the median and were mostly too high, most of all in the magnets Fe and FeSn, at 1.7 and 2.6 times the measured."}, "notes": ["BoltzTraP2 interpolated the bands from 726 irreducible k-points. The sums over the Fermi surface are at 300 K, without spin–orbit coupling. The plasma frequency is Drude's, unscreened. All electrons are taken to have one mean free path λ, which isn't calculated. Correlations that make electrons heavier are left out."], "values": {"plasma_frequency_eV": 3.61, "rms_fermi_velocity_1e5_m_per_s": 4.78, "resistivity_times_mean_free_path_1e-16_ohm_m2": 18.9, "lowest_plasma_frequency_eV": 3.27, "highest_plasma_frequency_eV": 4.07, "resistivity_times_mean_free_path_along_best_axis_1e-16_ohm_m2": 15.3, "resistivity_times_mean_free_path_along_worst_axis_1e-16_ohm_m2": 21.6}, "structure": {"cell": {"a": 4.02, "b": 9.442, "c": 6.454}, "sites": [["Hf", "4c", 0, 0.0665, 0.25], ["Ni", "4c", 0, 0.7908, 0.25], ["Al", "8f", 0, 0.3584, 0.05]], "relaxed_in": "r²SCAN", "starting_structure": "a calculated one from the Alexandria database"}, "ground_state": {"method": "r²SCAN", "program": "dft", "energy_above_hull_meV_per_atom": 19, "magnetic_order": "none"}, "notes_on_the_results": {"notes": ["The plasma frequency is 4.07 eV along b, 3.42 along a and 3.27 along c, with a root mean square of 3.61. On their own k-mesh, these sums have 0.33 states per eV and atom at the Fermi level.", "The resistivity times λ is 15.3 × 10⁻¹⁶ Ω m² along b, 21.1 along a and 21.6 along c, with a harmonic mean of 18.9."]}, "run_times": {"this_property": ["r²SCAN single point with band energies (8 atoms, 400 k-points, bands at 120 k-points): 20 s on 4 vCPUs (AMD EPYC).", "r²SCAN single point with band energies, 4 runs (8 atoms, 400 k-points): from 7 s (bands at 308 k-points) to 13 s (bands at 726 k-points) on 16 vCPUs (AMD EPYC), summing to 41 s.", "BoltzTraP2, band interpolation and Boltzmann transport, 3 runs (8 atoms, 6 bands): from 5 s (308 irreducible k-points) to 6 s (120 irreducible k-points) on 4 vCPUs (AMD EPYC), summing to 16 s.", "Together these used 13 vCPU-minutes."]}}